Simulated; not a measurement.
{"formula": "Mn2Ge3O8", "space_group": "C2/m", "property": "refractive index and optical absorption", "method": {"name": "r²SCAN+U by independent particles, moved to HSE06's gap, without excitons, local fields, phonons or spin–orbit coupling", "program": "dft", "known_error": "We have no test on magnets, and in our tests on 54 other crystals with direct gaps over 1.2 eV, it missed the refractive index measured below the gap by 3% on average."}, "notes": ["In a magnet one shift for all transitions is crude, and those within an ion's own shell, which colour many such crystals, are missing.", "The onsets share the error of HSE06's gap. In our tests on eight chalcogenides of divalent manganese, HSE06 missed the measured gap by 0.3 eV on average, and was about 1 eV too narrow in the one oxide.", "The remaining notes are on the crystal's structure and ground state.", "In our tests on oxides of divalent Mn or Ni, the gap in r²SCAN with a U was mostly too narrow, by up to 1.8 eV.", "r²SCAN+U can choose the wrong magnetic order, or give one to a crystal that really has none."], "structure": {"cell": {"a": 10.498, "b": 5.771, "c": 4.881, "beta": 109.36}, "sites": [["Mn", "4i", 0.2809, 0, 0.8461], ["Ge", "2a", 0, 0, 0], ["Ge", "4h", 0, 0.2629, 0.5], ["O", "4i", 0.1007, 0, 0.4046], ["O", "4i", 0.3935, 0, 0.5618], ["O", "8j", 0.1067, 0.2236, 0.8926]], "relaxed_in": "r²SCAN+U (U = 1.7 eV on Mn)", "starting_structure": "a calculated one from the Alexandria database"}, "values": {"refractive_index_at_long_wavelengths": 1.88, "electronic_permittivity": 3.53, "refractive_index_at_589_nm": 1.9, "refractive_index_at_589_nm_by_polarisation": {"nearly perpendicular to the bc plane": 1.89, "along b": 1.91, "at 8° from c": 1.91}, "birefringence_at_long_wavelengths": 0.027, "birefringence_at_589_nm": 0.027, "abbe_number": 46, "onset_of_direct_absorption_at_1_per_μm_eV": 4.39, "onset_above_band_gap_eV": 1.07, "onset_of_direct_absorption_at_10_per_μm_eV": 5.86, "direct_absorption_at_589_nm_per_μm": 0, "efficiency_of_an_ideal_solar_cell_0.5_μm_thick_by_direct_absorption_percent": 0.1}, "ground_state": {"method": "r²SCAN+U", "program": "dft", "energy_above_hull_meV_per_atom": 4, "magnetic_order": "antiferromagnetic"}, "notes_on_the_results": {"notes": ["Every transition is moved up by 1.03 eV, which makes the least direct gap 3.32 eV, as in HSE06. That is also its band gap.", "The transition across r²SCAN+U's least direct gap is forbidden or nearly so: its Kane energy 2|p|²/m is under 0.01 eV. The first transition at that point whose mean Kane energy is 1 eV or more lies 1.80 eV higher.", "Direct absorption that is under 1 per μm, but can still matter in a thick piece, begins at the least direct gap of 3.32 eV.", "Some polarisation reaches 1 per μm at 4.27 eV, and at 4.57 eV all of them do, a spread of 0.30 eV. The first polarisation lies nearly perpendicular to the ab plane and the last perpendicular to the bc plane, 68° apart."]}, "run_times": {"this_property": ["HSE06 single point with band energies (26 atoms, 30 k-points, bands at 4 k-points, spin-polarised): 47 s on 16 vCPUs (AMD EPYC).", "r²SCAN+U single point with independent-particle optics, 2 runs (26 atoms, 160 k-points, spin-polarised): 65 s (1 k-point for the optics, 55 empty bands) and 33 min (86 empty bands) on 16 vCPUs (AMD EPYC).", "Together these used 9.2 vCPU-hours."]}}